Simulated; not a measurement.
{"formula": "Nb2FePt", "space_group": "P4/mmm", "property": "magnetocrystalline anisotropy and orbital moments", "method": {"name": "r²SCAN with spin–orbit coupling, in the projected form, by second variation, summed by tetrahedra", "program": "dft", "known_error": "On 20 ferromagnetic metals in our tests, given their measured structures and orders, it had the measured easy direction for 16 and the anisotropy constant within a factor of two for 10, but another order can reverse its sign. r²SCAN has no unique form for spins that can tilt. On 60 random magnets with small cells, in the DFT code but with smearing, older PAW data and coarser k-meshes, the spin–orbit part in its multicollinear form, which we trust less, differed from the projected form's by a median of 21%, and had the other sign for 6. In the projected form, second variation came within 10% of self-consistent runs for 56 of the 58 of those that had both."}, "notes": ["With so heavy an element, second variation can be a third off a self-consistent result.", "The anisotropy is for 0 K, and includes the dipolar energy. We haven't tested the orbital moments against measurements.", "The remaining notes are on the crystal's structure and ground state.", "r²SCAN puts the magnetic metals Cr, Fe and Co too low in energy beside many of their compounds, so one that has been made can seem unstable, most of all where that element is among its competing phases.", "r²SCAN can give a metal moments that are too large, or that the real one lacks, and can choose the wrong order."], "caution": "The crystal's structure or ground state is in some doubt; see the notes after the results.", "structure": {"cell": {"a": 2.882, "c": 7.438}, "sites": [["Nb", "2g", 0, 0, 0.2265], ["Fe", "1c", 0.5, 0.5, 0], ["Pt", "1d", 0.5, 0.5, 0.5]], "relaxed_in": "r²SCAN", "starting_structure": "a calculated one from the Alexandria database"}, "values": {"anisotropy_constant_MJ_per_m3": -0.66, "anisotropy_energy_meV_per_magnetic_atom": -0.25, "easy_plane_at_right_angles_to": "c", "direction_is_clear_of_the_k_point_error": true, "field_that_turns_it_out_of_the_plane_T": 5.9, "spin_magnetisation_T": 0.28, "orbital_moments_μB": {"spins along c": {"Nb": -0.01, "Fe": 0.051, "Pt": -0.001}, "spins along a": {"Nb": 0.0, "Fe": 0.045, "Pt": 0.023}}}, "ground_state": {"method": "r²SCAN", "program": "dft", "energy_above_hull_meV_per_atom": 146, "magnetic_order": "ferromagnetic", "kind_of_order_is_decided_in_this_method": false}, "notes_on_the_results": {"notes": ["Spin–orbit coupling is added to the collinear state by second variation. In r²SCAN the spin moments within atomic spheres are Nb −0.12, Fe 1.95, Pt −0.05 μB.", "The spins lie in the plane at right angles to c. Along c they cost 0.253 meV per magnetic atom more, so K = −0.66 MJ/m³, to within about 0.08 from the k-points and how they are summed.", "In meV per magnetic atom, the energy along a less that along c is made of −0.228 from spin–orbit coupling in second variation with smearing, +0.005 from removing the smearing and −0.030 from the dipolar fields between the atoms (without a sample's shape). Half the change in each element's spin–orbit energy is Nb +0.007, Fe −0.209, Pt −0.032. That splits what two elements cause together equally between them, and would add up to the first part if second order were exact.", "Orbital moments are means over a site's atoms, projected on orthogonalised (Löwdin) atomic orbitals, in second variation, and positive where parallel to the atom's spin.", "As a magnet it has no easy axis, and so no magnetic hardness.", "The dipolar part is summed over the spin density of the run without spin–orbit coupling. It leaves out each atom's field on itself, taking an atom to be all the points that lie nearest to it.", "In its projected form, r²SCAN sees the spin density only along the direction that is being tested, so a tilt of the spins away from that direction has no exchange field.", "The finest k-mesh has 22,815 points. The directions' energies are summed on it by tetrahedra, which have no smearing but converge more slowly with the k-mesh. The density, the spin and orbital moments and the elements' shares have a Gaussian smearing of 0.1 eV. The PAW data and the cutoff, of 627 eV, are the defaults of the DFT code.", "The remaining notes are on the crystal's structure and ground state.", "The magnetic order is undecided, since the lowest states are too close to rank with confidence."]}, "run_times": {"this_property": ["r²SCAN single point (4 atoms, 845 k-points, spin-polarised): 16 s on 4 vCPUs (Intel Xeon).", "NumPy and SciPy, dipolar sum over the spin density: 2 s on 4 vCPUs (Intel Xeon).", "r²SCAN single point with force-theorem magnetic anisotropy, continued from the converged state, 2 runs (4 atoms, 845 k-points, spin-polarised): 2.1 min (6,760-point k-mesh for the non-self-consistent bands) and 3.7 min (22,815-point k-mesh for the non-self-consistent bands) on 4 vCPUs (Intel Xeon).", "Together these used 24 vCPU-minutes."]}}